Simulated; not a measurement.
{"formula": "HfTi4Ir", "space_group": "C2/m", "property": "Bader charges", "method": {"name": "r²SCAN, with Bader's analysis of the density", "program": "our DFT code", "known_error": "In our tests on over 100 crystals, our DFT code's and VASP's mean charges of an element differed by 0.01 e in the median, and by about 0.3 e at most, in perchlorates, where our DFT code's match a calculation with all the electrons."}, "notes": ["Sites are numbered by element in the order of the structure's list, and are given only where an element's atoms differ by 0.05 e or more.", "A Bader charge is not an oxidation state: in a salt it's usually smaller, and in an alloy it also counts how the atoms share the space.", "Our own script averages the atoms' charges, and gives any maximum of the density on a bond between two like atoms of a non-metal or metalloid to those atoms.", "Electrons between the atoms, as in an electride, count as an atom's unless the density has a maximum there.", "The values leave out spin–orbit coupling."], "caution": "The crystal's structure or ground state is in some doubt; see the notes after the results.", "values": {"mean_charges_e": {"Hf": 0.61, "Ti": 0.6, "Ir": -3.0}, "charges_of_unlike_sites_e": {"Ti1": 0.3, "Ti2": 0.89}, "mean_basin_volumes_Å3": {"Hf": 17.9, "Ti": 13.9, "Ir": 29.3}}, "structure": {"cell": {"a": 9.764, "b": 4.545, "c": 5.52, "beta": 123.05}, "sites": [["Hf", "2a", 0, 0, 0], ["Ti", "4i", 0.3008, 0, 0.6547], ["Ti", "4i", 0.3437, 0, 0.1826], ["Ir", "2c", 0, 0, 0.5]], "relaxed_in": "r²SCAN", "starting_structure": "a calculated one from the Alexandria database"}, "ground_state": {"method": "r²SCAN", "program": "our DFT code", "energy_above_hull_meV_per_atom": 19, "magnetic_order": "antiferromagnetic", "kind_of_order_is_decided_in_this_method": false}, "notes_on_the_results": {"notes": ["The remaining notes are on the crystal's structure and ground state.", "The magnetic order is undecided, since the lowest states are too close to rank with confidence. DFT often gives a metal weak moments that the real one lacks, so this one's may not be real."]}, "run_times": {"this_property": ["Our DFT code, r²SCAN single point with Bader charges (6 atoms, 864 k-points, spin-polarised): 1.8 min on 16 vCPUs (AMD EPYC)."]}}